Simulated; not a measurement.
{"formula": "K2Te", "space_group": "Fm-3m", "property": "relaxed structure and ground state", "method": {"name": "r²SCAN-L", "program": "VASP 6.6.1", "in_general": "The crystal is relaxed with density functional theory in VASP, a plane-wave PAW code, using r²SCAN-L, a meta-GGA functional that takes the density's Laplacian in place of the orbitals' kinetic energy, with spin. DFT starts from a learned potential's guess (PET-MAD or PET-OMat) where that lies near the starting structure, and from the starting structure too where the guess goes far. A few collinear magnetic orders are tried wherever a moment survives, and the relaxation keeps the starting symmetry unless such an order lowers it. All this is at 0 K, for perfectly ordered crystals, without zero-point energy, spin–orbit coupling, a Hubbard U or long-range dispersion forces. VASP gives the energies, forces and stresses, and our own optimiser moves the atoms and the cell, with the stress corrected for the finite cutoff. With moments it converges badly in VASP at these settings. In our tests on 16 small magnets a tenth of its runs failed, and only four crystals had a result after four or more hours on 16 CPUs. Four elements that it doesn't take here converged in it to energies that seem too low by over 0.1 eV per atom, and a compound could do the same.", "caveats": ["Spin–orbit coupling, which is left out, may narrow this gap. In our tests on 257 tellurides, pooled over methods from PBE and r²SCAN to hybrids and G₀W₀, it took 0.2 eV off the gap in the median, and up to 0.6.", "In our tests this functional took one or more elements, which it isn't run on, to energies that seem too low by over 0.1 eV per atom. A compound could do the same."]}, "structure": {"cell": {"a": 8.128}, "sites": [["K", "8c", 0.25, 0.25, 0.25], ["Te", "4a", 0, 0, 0]], "relaxed_in": "r²SCAN-L", "starting_structure": "a measured one from the Crystallography Open Database", "before_relaxation": {"space_group": "Fm-3m", "cell": {"a": 8.152}, "sites": [["K", "8c", 0.25, 0.25, 0.25], ["Te", "4a", 0, 0, 0]]}}, "values": {"volume_Å3_per_atom": 44.74, "density_g_per_cm3": 2.55, "formation_energy_eV_per_atom": -1.176, "band_gap_eV": 2.42, "least_direct_gap_eV": 2.47, "magnetic_order": "none"}, "measured": ["Measured at an unlisted temperature: a = 8.152 Å (Zintl et al., Zeitschrift für Elektrochemie und angewandte physikalische Chemie 40, 588, 1934; COD 1011377). Cells that old were often given in kX units, and so may be 0.2% too short. The relaxed volume is 0.9% smaller."], "notes_on_the_results": {"notes": ["Relaxed K₂Te: space group Fm-3m, 3 atoms in the primitive cell, 44.74 Å³ per atom, 2.55 g/cm³", "Neighbours: K has 4 Te at 3.52 Å [KTe₄ tetrahedron]. Te has 8 K at 3.52 Å [TeK₈ cube].", "Formation energy: −1.176 eV per atom, from bcc K (space group Im-3m) and trigonal Te (space group P3_121).", "Magnetism: no moments survive from a start with parallel spins.", "Band gap (r²SCAN-L): 2.42 eV, indirect, from L to Γ. The least direct gap is 2.47 eV, at Γ. Spin–orbit coupling, which is left out, may narrow this gap. In our tests on 257 tellurides, pooled over methods from PBE and r²SCAN to hybrids and G₀W₀, it took 0.2 eV off the gap in the median, and up to 0.6."]}, "run_times": {"this_calculation": ["VASP, r²SCAN-L single point (3 atoms, 4×4×4 k-mesh, spin-polarised, light settings): 4.2 min on 4 vCPUs (AMD EPYC).", "The learned potential PET-OMat, finite-difference Hessian to precondition DFT's relaxation, 2 runs (3 atoms): 9 to 11 s each on 4 vCPUs (AMD EPYC).", "VASP, r²SCAN-L relaxation, 2 runs (3 atoms, 3 steps): 5.7 min (4×4×4 k-mesh) and 18 min (6×6×6 k-mesh) on 4 vCPUs (AMD EPYC).", "VASP, r²SCAN-L single point with band energies (3 atoms, 4×4×4 k-mesh, bands at 48 k-points): 2.4 min on 4 vCPUs (AMD EPYC).", "Together these used 2.0 vCPU-hours."]}}